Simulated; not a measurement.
{"formula": "V5Mo2Ir", "space_group": "I4/mmm", "property": "relaxed structure and formation energy", "method": {"name": "r²SCAN", "program": "dft", "known_error": "On alloys and other crystals with few anions or none in our tests, it missed measured formation enthalpies by 0.05 eV per atom and volumes by 1.5% on average. Its competing phases and elements may have used any of our builds. Put on one zero, their energies agreed within 0.13 meV per atom in nine of ten, but about one magnetic run in fifty ended in another state."}, "notes": ["A learned potential took the relaxation's first steps, and DFT finished it. No distortion of lower symmetry was looked for, except any that an order of spins or orbitals brings, so the crystal may be unstable against one.", "The values with spin–orbit coupling rest on a further run, with no atom moved. All the others leave it out.", "The hull is built from a list of measured and predicted phases of these elements, in the same method. Most of those were relaxed by a learned potential and then loosely by DFT, which in a few left the potential's cell as it was.", "In our tests the cohesive energies of 22 transition metals missed by 0.4 eV per atom on average, and a compound carries its elements' errors in proportion.", "The states at the Fermi level are averaged over about 0.1 eV.", "A label such as V1 counts that element's sites, in the structure's order.", "The formation energy is relative to bcc V, bcc Mo and fcc Ir.", "Our list of phases has no other structure of this formula, so none was compared."], "values": {"formation_energy_eV_per_atom": -0.331, "energy_above_hull_meV_per_atom": 16, "cohesive_energy_eV_per_atom": 5.55, "band_gap_eV": 0.0, "states_at_fermi_level_per_eV_per_atom": 0.47, "unenhanced_sommerfeld_coefficient_mJ_per_K2_per_mol_of_atoms": 1.11, "density_g_per_cm3": 9.62, "volume_Å3_per_atom": 13.79, "magnetic_order": "none", "formation_energy_with_spin_orbit_eV_per_atom": -0.334, "band_gap_with_spin_orbit_eV": 0.0, "states_at_fermi_level_with_spin_orbit_per_eV_per_atom": 0.47, "dimensions_of_bonding": 3, "is_polar": false, "nearest_neighbours_Å": {"V–Ir": 2.62, "V–Mo": 2.62, "V–V": 2.62}, "neighbours": {"V1": "8 V at 2.62 Å, 4 Mo at 3.02 Å and 2 Ir at 3.03 Å", "V2": "8 V (2 at 2.62, 4 at 3.02 and 2 at 3.03 Å), 4 Mo at 2.62 Å and 2 Ir at 2.62 Å", "Mo": "10 V (8 at 2.62 and 2 at 3.02 Å), 2 Ir at 3.02 Å and 2 Mo at 3.03 Å", "Ir": "10 V (8 at 2.62 and 2 at 3.03 Å) and 4 Mo at 3.02 Å"}, "lowest_mixture_of_other_formulas": [{"formula": "V3Ir", "space_group": "Pm-3n", "share_of_atoms": 0.5, "formation_energy_eV_per_atom": -0.563, "structure_is_from": "the Materials Project"}, {"formula": "VMo", "space_group": "Pm-3m", "share_of_atoms": 0.5, "formation_energy_eV_per_atom": -0.13, "structure_is_from": "OQMD"}], "energy_above_that_mixture_meV_per_atom": 16}, "structure": {"cell": {"a": 6.038, "c": 6.052}, "sites": [["V", "2a", 0, 0, 0], ["V", "8f", 0.25, 0.25, 0.25], ["Mo", "4c", 0, 0.5, 0], ["Ir", "2b", 0, 0, 0.5]], "relaxed_in": "r²SCAN", "before_relaxation": {"source": "a calculated one from the Alexandria database", "space_group": "I4/mmm", "cell": {"a": 6.07, "c": 6.091}, "sites": [["V", "2a", 0, 0, 0], ["V", "8f", 0.25, 0.25, 0.25], ["Mo", "4c", 0, 0.5, 0], ["Ir", "2b", 0, 0, 0.5]]}}, "notes_on_the_results": {"notes": ["No lower state came from starting with parallel or opposed spins."]}, "run_times": {"relaxation_and_ground_state": ["The learned potential PET-OMat, first guess at the structure, which DFT may not use (8 atoms): 9 s on 4 vCPUs (AMD EPYC).", "r²SCAN single point, 13 runs: from 8 s (8 atoms, 256 k-points, light settings) to 40 s (16 atoms, 128 k-points, spin-polarised, light settings) on 4 vCPUs (AMD EPYC), summing to 4.2 min.", "r²SCAN single point (16 atoms, 128 k-points, spin-polarised, light settings): 15 s on 16 vCPUs (AMD EPYC).", "r²SCAN relaxation (8 atoms, 7×7×7 k-mesh, 3 steps): 12 s on 4 vCPUs (AMD EPYC).", "r²SCAN single point with band energies (8 atoms, 8×8×8 k-mesh, bands at 197 k-points): 18 s on 4 vCPUs (AMD EPYC).", "r²SCAN single point with density of states (8 atoms, 6×6×6 k-mesh, 12×12×12 k-mesh for the density of states): 13 s on 4 vCPUs (AMD EPYC).", "r²SCAN+SOC single point with density of states (8 atoms, 6×6×6 k-mesh, 12×12×12 k-mesh for the density of states): 17 s on 16 vCPUs (AMD EPYC).", "Together these used 29 vCPU-minutes."]}}